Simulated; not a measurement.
{"formula": "Ca2Au5Ge2", "space_group": "P4/mmm", "property": "electric field gradients and quadrupole couplings", "method": {"name": "r²SCAN", "program": "dft", "known_error": "In our tests on 74 crystals, 83 quadrupole couplings of various elements lay typically 10% from the measured ones, and within 25% four times in five, though small ones can be far off."}, "notes": ["The gradients are for atoms at rest. Vzz is the tensor's principal value of largest size. A coupling is the size of eQVzz/h, for the isotope's tabulated quadrupole moment Q (Stone, IAEA, INDC(NDS)-0833, 2021). A site's number counts its element's sites in the structure's order. The gradients are calculated with harder PAW data than usual, which can change the gradients at elements other than Au by about a tenth.", "Spin–orbit coupling is left out, which can move the gradients at and beside Au. In our tests it moved some heavy elements' by next to nothing, and Bi's in Bi₂Se₃ by over half."], "caution": "Some of these results are doubtful; see the notes after them.", "values": {"sites": {"Ca1": {"Vzz_1e21_V_per_m2": 1.41, "asymmetry": 0.0, "isotope": "43Ca", "quadrupole_coupling_size_MHz": 1.39, "highest_NQR_line_MHz": 0.298}, "Ca2": {"Vzz_1e21_V_per_m2": -0.78, "asymmetry": 0.0, "isotope": "43Ca", "quadrupole_coupling_size_MHz": 0.766, "highest_NQR_line_MHz": 0.164}, "Ge": {"Vzz_1e21_V_per_m2": 7.23, "asymmetry": 0.0, "isotope": "73Ge", "quadrupole_coupling_size_MHz": 34.2, "highest_NQR_line_MHz": 5.71}}}, "structure": {"cell": {"a": 4.482, "c": 9.091}, "sites": [["Ca", "1a", 0, 0, 0], ["Ca", "1b", 0, 0, 0.5], ["Au", "1c", 0.5, 0.5, 0], ["Au", "4i", 0, 0.5, 0.225], ["Ge", "2h", 0.5, 0.5, 0.3617]], "relaxed_in": "r²SCAN", "starting_structure": "a calculated one from the Alexandria database"}, "ground_state": {"method": "r²SCAN", "program": "dft", "energy_above_hull_meV_per_atom": 79, "magnetic_order": "none"}, "notes_on_the_results": {"notes": ["At Au1, a coarser mesh of k-points changes the gradient by 14%.", "By Löwdin's projections, Au1's d orbitals hold 9.70 electrons, and dxy + dx²−y² − (dxz + dyz)/2 − dz² is 0.00, with z along the axis of Vzz; Au2's d orbitals hold 9.66 electrons, and dxy + dx²−y² − (dxz + dyz)/2 − dz² is −0.07, with z along the axis of Vzz. These counts move charge from anions to cations, so they compare only between sites with like neighbours, and to about 0.03 electron. A positive imbalance makes Vzz more positive, but uneven p orbitals, which aren't counted, often outweigh it.", "At Ca1, Ca2 and Ge, a coarser mesh of k-points may change the gradient by up to a quarter, or by 0.04 × 10²¹ V/m² where it is small.", "Where the asymmetry is near 1, Vzz's sign and axis say little."]}, "run_times": {"this_property": ["r²SCAN single point with electric field gradients (9 atoms, 2,250 k-points, 800 eV cutoff): 46 s on 16 vCPUs (AMD EPYC).", "r²SCAN single point with electric field gradients (9 atoms, 980 k-points, 800 eV cutoff): 52 s on 4 vCPUs (AMD EPYC).", "r²SCAN single point (9 atoms, 486 k-points): 30 s on 4 vCPUs (AMD EPYC).", "Together these used 18 vCPU-minutes."]}}